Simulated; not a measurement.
{"series": "Guests put into the same voids of amorphous Zr₄₁Si₁₁N₄₈", "what_changes": "the guest", "about": "These values are gathered from the members' own records, and the series may have further members that aren't given here. A pair of members is compared in the methods that have both. The methods disagree on it if two put it in opposite orders, each by more than any stated margin, and it's otherwise too close to tell if one is within that margin. Signs are counted likewise. A percentage is null where the mean size is within the margin. Agreement between methods doesn't show that they're right.", "quantities": [{"quantity": "the mean solution energy of an extra atom that was put into a void, against its element, in eV", "methods_and_checks": ["Plane-wave PAW DFT, on paths that a learned potential proposed, in cells of 100 to 120 atoms that learned potentials quenched. The other methods are single points on them, and PBEsol's and RPBE's are scaled to their own volumes. This missed its check. It rests on three loose measurements of Cu's activation energy, with a mark of 25% on average. The last probably includes the energy of solution, and our mean top over the element is 58% under it. We found no value that we could use for amorphous Ta–N, Ta–Si–N, Ti–Si–N, W–N or a carbide. In 32 scored cases in metallic glasses the same barrier was on average 53% off, and too low in all. So these single hops' barriers and rates shouldn't be taken for those of long-range diffusion. No solution energy was checked. Sites differ, so in nitrides and carbides a case's mean solution energy has a standard error of about 0.24 eV (34% of its typical size), and its mean barrier one of 0.23 eV (18%). In other hosts those are 0.16 eV (26%) and 0.18 eV (16%)."], "members": [{"member": "Be", "note": "Its record has doubts on 1 of 6 places.", "PBEsol": -0.48, "RPBE": -0.15}, {"member": "B", "r²SCAN": 0.51, "PBEsol": 0.33, "RPBE": 0.58}, {"member": "Na", "note": "Its record has doubts on 1 of 6 places.", "PBEsol": 0.19, "RPBE": 0.54}, {"member": "Mg", "note": "Its record has doubts on 1 of 6 places.", "PBEsol": -0.04, "RPBE": 0.35}, {"member": "Al", "note": "In 1 of 6 places it took a host atom's site. Its record has doubts on 1 of 6 places.", "r²SCAN": -0.07, "PBEsol": -0.36, "RPBE": 0.12}, {"member": "Si", "note": "In 2 of 6 places it took a host atom's site. Its record has doubts on 2 of 6 places.", "r²SCAN": 0.47, "PBEsol": 0.07, "RPBE": 0.52}, {"member": "P", "note": "In 1 of 6 places it took a host atom's site.", "r²SCAN": -0.38, "PBEsol": -0.43, "RPBE": -0.09}, {"member": "K", "note": "Its record has doubts on 2 of 6 places.", "r²SCAN": 0.82, "PBEsol": 0.62, "RPBE": 1.24}, {"member": "Ti", "note": "Its record has doubts on 2 of 6 places.", "PBEsol": -0.98, "RPBE": -0.34}, {"member": "V", "r²SCAN": 0.18, "PBEsol": -0.07, "RPBE": 0.36}, {"member": "Cr"}, {"member": "Mn"}, {"member": "Fe"}, {"member": "Co"}, {"member": "Ni"}, {"member": "Cu", "note": "Its record has doubts on 1 of 6 places.", "r²SCAN": 0.55, "PBEsol": 0.35, "RPBE": 0.66}, {"member": "Zn", "note": "Its record has doubts on 1 of 6 places.", "r²SCAN": 0.61, "PBEsol": 0.41, "RPBE": 0.78}, {"member": "Ga", "note": "In 3 of 6 places it took a host atom's site. Its record has doubts on 3 of 6 places.", "r²SCAN": 0.63, "PBEsol": 0.42, "RPBE": 0.74}, {"member": "Ge", "note": "In 5 of 6 places it took a host atom's site. Its record has doubts on 1 of 6 places.", "r²SCAN": 0.28, "PBEsol": -0.01, "RPBE": 0.43}, {"member": "Y", "note": "Its record has doubts on 1 of 6 places.", "r²SCAN": -0.99, "RPBE": -0.79}, {"member": "Zr", "note": "Its record has doubts on 1 of 6 places.", "r²SCAN": -0.68, "PBEsol": -1.14, "RPBE": -0.55}, {"member": "Nb", "note": "Its record has doubts on 2 of 6 places.", "r²SCAN": 0.45, "PBEsol": -0.1, "RPBE": 0.5}, {"member": "Mo", "note": "Its record has doubts on 2 of 6 places.", "PBEsol": 0.78, "RPBE": 1.27}, {"member": "Ru", "r²SCAN": 0.42, "PBEsol": 0.35, "RPBE": 0.59}, {"member": "Rh", "note": "In 1 of 6 places it took a host atom's site.", "r²SCAN": -0.37, "PBEsol": -0.42, "RPBE": -0.2}, {"member": "Pd", "note": "In 1 of 6 places it took a host atom's site. Its record has doubts on 1 of 6 places.", "PBEsol": -0.35, "RPBE": -0.05}, {"member": "Ag", "r²SCAN": 1.18, "PBEsol": 0.87, "RPBE": 1.25}, {"member": "In", "note": "In 1 of 6 places it took a host atom's site. Its record has doubts on 2 of 6 places.", "r²SCAN": 1.46, "PBEsol": 1.19, "RPBE": 1.66}, {"member": "Sn", "note": "In 2 of 6 places it took a host atom's site. Its record has doubts on 1 of 6 places.", "r²SCAN": 1.18, "PBEsol": 0.88, "RPBE": 1.29}, {"member": "Sb", "note": "In 4 of 6 places it took a host atom's site.", "r²SCAN": 0.78, "PBEsol": 0.49, "RPBE": 1.0}, {"member": "La", "note": "Its record has doubts on 1 of 6 places.", "r²SCAN": -0.54, "PBEsol": -1.07, "RPBE": -0.35}, {"member": "Hf", "note": "Its record has doubts on 1 of 6 places.", "r²SCAN": -0.73, "PBEsol": -1.15, "RPBE": -0.58}, {"member": "Ta", "note": "Its record has doubts on 3 of 6 places.", "r²SCAN": 0.55, "PBEsol": -0.01, "RPBE": 0.59}, {"member": "W", "note": "In 1 of 6 places it took a host atom's site.", "r²SCAN": 1.75, "PBEsol": 1.11, "RPBE": 1.67}, {"member": "Re", "note": "Its record has doubts on 1 of 6 places.", "r²SCAN": 1.73, "PBEsol": 1.39, "RPBE": 1.81}, {"member": "Ir", "note": "In 1 of 6 places it took a host atom's site.", "PBEsol": -0.13, "RPBE": 0.01}, {"member": "Pt", "note": "In 2 of 6 places it took a host atom's site.", "r²SCAN": -0.69, "PBEsol": -0.62, "RPBE": -0.45}, {"member": "Au", "r²SCAN": 0.43, "PBEsol": 0.34, "RPBE": 0.56}, {"member": "Bi", "note": "In 2 of 6 places it took a host atom's site.", "r²SCAN": 1.53, "PBEsol": 1.11, "RPBE": 1.76}]}, {"quantity": "the mean barrier of the lowest single hop that was found from where it came to rest, in eV", "methods_and_checks": ["Plane-wave PAW DFT, on paths that a learned potential proposed, in cells of 100 to 120 atoms that learned potentials quenched. The other methods are single points on them, and PBEsol's and RPBE's are scaled to their own volumes. This missed its check. It rests on three loose measurements of Cu's activation energy, with a mark of 25% on average. The last probably includes the energy of solution, and our mean top over the element is 58% under it. We found no value that we could use for amorphous Ta–N, Ta–Si–N, Ti–Si–N, W–N or a carbide. In 32 scored cases in metallic glasses the same barrier was on average 53% off, and too low in all. So these single hops' barriers and rates shouldn't be taken for those of long-range diffusion. No solution energy was checked. Sites differ, so in nitrides and carbides a case's mean solution energy has a standard error of about 0.24 eV (34% of its typical size), and its mean barrier one of 0.23 eV (18%). In other hosts those are 0.16 eV (26%) and 0.18 eV (16%)."], "members": [{"member": "Be", "note": "Its record has doubts on 1 of 6 places.", "r²SCAN": 1.18, "PBEsol": 1.17, "RPBE": 1.07}, {"member": "B", "r²SCAN": 1.06, "PBEsol": 1.13, "RPBE": 1.01}, {"member": "Na", "note": "Its record has doubts on 1 of 6 places.", "r²SCAN": 1.57, "PBEsol": 1.59, "RPBE": 1.38}, {"member": "Mg", "note": "Its record has doubts on 1 of 6 places.", "r²SCAN": 1.09, "PBEsol": 1.05}, {"member": "Al", "note": "In 1 of 6 places it took a host atom's site. Its record has doubts on 1 of 6 places.", "r²SCAN": 1.5, "PBEsol": 1.41}, {"member": "Si", "note": "In 2 of 6 places it took a host atom's site. Its record has doubts on 2 of 6 places.", "r²SCAN": 0.86, "PBEsol": 0.78, "RPBE": 0.73}, {"member": "P", "note": "In 1 of 6 places it took a host atom's site.", "PBEsol": 0.9, "RPBE": 0.87}, {"member": "K", "note": "Its record has doubts on 2 of 6 places.", "r²SCAN": 2.17, "PBEsol": 2.09, "RPBE": 1.9}, {"member": "Ti", "note": "Its record has doubts on 2 of 6 places.", "r²SCAN": 1.02, "PBEsol": 1.19, "RPBE": 1.03}, {"member": "V", "r²SCAN": 1.16, "PBEsol": 1.33}, {"member": "Cr"}, {"member": "Mn"}, {"member": "Fe"}, {"member": "Co"}, {"member": "Ni"}, {"member": "Cu", "note": "Its record has doubts on 1 of 6 places.", "r²SCAN": 0.71, "PBEsol": 0.69, "RPBE": 0.62}, {"member": "Zn", "note": "Its record has doubts on 1 of 6 places.", "PBEsol": 0.87, "RPBE": 0.81}, {"member": "Ga", "note": "In 3 of 6 places it took a host atom's site. Its record has doubts on 3 of 6 places.", "PBEsol": 1.1, "RPBE": 1.1}, {"member": "Ge", "note": "In 5 of 6 places it took a host atom's site. Its record has doubts on 1 of 6 places.", "r²SCAN": 0.99, "PBEsol": 1.04, "RPBE": 0.89}, {"member": "Y", "note": "Its record has doubts on 1 of 6 places.", "r²SCAN": 1.8, "PBEsol": 1.72, "RPBE": 1.63}, {"member": "Zr", "note": "Its record has doubts on 1 of 6 places.", "PBEsol": 1.43, "RPBE": 1.34}, {"member": "Nb", "note": "Its record has doubts on 2 of 6 places.", "r²SCAN": 1.17, "PBEsol": 1.08, "RPBE": 1.08}, {"member": "Mo", "note": "Its record has doubts on 2 of 6 places.", "r²SCAN": 1.34, "RPBE": 1.31}, {"member": "Ru", "r²SCAN": 1.16, "PBEsol": 1.27, "RPBE": 1.1}, {"member": "Rh", "note": "In 1 of 6 places it took a host atom's site.", "r²SCAN": 1.15, "PBEsol": 1.16, "RPBE": 1.11}, {"member": "Pd", "note": "In 1 of 6 places it took a host atom's site. Its record has doubts on 1 of 6 places.", "r²SCAN": 1.38, "PBEsol": 1.34, "RPBE": 1.28}, {"member": "Ag", "r²SCAN": 0.93, "PBEsol": 0.91, "RPBE": 0.85}, {"member": "In", "note": "In 1 of 6 places it took a host atom's site. Its record has doubts on 2 of 6 places.", "RPBE": 0.84}, {"member": "Sn", "note": "In 2 of 6 places it took a host atom's site. Its record has doubts on 1 of 6 places.", "r²SCAN": 1.06, "PBEsol": 1.0, "RPBE": 0.89}, {"member": "Sb", "note": "In 4 of 6 places it took a host atom's site.", "r²SCAN": 1.36, "PBEsol": 1.32, "RPBE": 1.19}, {"member": "La", "note": "Its record has doubts on 1 of 6 places.", "r²SCAN": 2.24, "PBEsol": 2.19, "RPBE": 1.96}, {"member": "Hf", "note": "Its record has doubts on 1 of 6 places.", "r²SCAN": 1.51, "PBEsol": 1.26, "RPBE": 1.35}, {"member": "Ta", "note": "Its record has doubts on 3 of 6 places.", "r²SCAN": 1.33, "PBEsol": 1.09, "RPBE": 1.23}, {"member": "W", "note": "In 1 of 6 places it took a host atom's site.", "r²SCAN": 1.44, "RPBE": 1.39}, {"member": "Re", "note": "Its record has doubts on 1 of 6 places.", "r²SCAN": 1.31, "PBEsol": 1.29, "RPBE": 1.26}, {"member": "Ir", "note": "In 1 of 6 places it took a host atom's site.", "r²SCAN": 1.32, "PBEsol": 1.26, "RPBE": 1.23}, {"member": "Pt", "note": "In 2 of 6 places it took a host atom's site.", "r²SCAN": 1.05, "PBEsol": 0.94}, {"member": "Au", "PBEsol": 0.85, "RPBE": 0.85}, {"member": "Bi", "note": "In 2 of 6 places it took a host atom's site.", "r²SCAN": 1.27, "PBEsol": 1.29, "RPBE": 1.09}]}, {"quantity": "the mean energy at that hop's top, against the guest's element, in eV", "methods_and_checks": ["Plane-wave PAW DFT, on paths that a learned potential proposed, in cells of 100 to 120 atoms that learned potentials quenched. The other methods are single points on them, and PBEsol's and RPBE's are scaled to their own volumes. This missed its check. It rests on three loose measurements of Cu's activation energy, with a mark of 25% on average. The last probably includes the energy of solution, and our mean top over the element is 58% under it. We found no value that we could use for amorphous Ta–N, Ta–Si–N, Ti–Si–N, W–N or a carbide. In 32 scored cases in metallic glasses the same barrier was on average 53% off, and too low in all. So these single hops' barriers and rates shouldn't be taken for those of long-range diffusion. No solution energy was checked. Sites differ, so in nitrides and carbides a case's mean solution energy has a standard error of about 0.24 eV (34% of its typical size), and its mean barrier one of 0.23 eV (18%). In other hosts those are 0.16 eV (26%) and 0.18 eV (16%)."]}]}